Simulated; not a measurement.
{"formula": "Pt3Si", "space_group": "P2_1/m", "property": "electric field gradients and quadrupole couplings", "method": {"name": "r²SCAN", "program": "dft", "known_error": "These runs use's own PAW data, which differ from the ground state's."}, "notes": ["The gradients are for atoms at rest. Vzz is the tensor's principal value of largest size. A site's number counts its element's sites in the structure's order.", "Spin–orbit coupling is left out, which can move the gradients at and beside Pt. In our tests it moved some heavy elements' by next to nothing, and Bi's in Bi₂Se₃ by over half."], "caution": "Some of these results are doubtful; see the notes after them.", "structure": {"cell": {"a": 5.524, "b": 3.6, "c": 6.224, "beta": 104}, "sites": [["Pt", "2e", 0.0712, 0.25, 0.3108], ["Pt", "2e", 0.281, 0.25, 0.9343], ["Pt", "2e", 0.6096, 0.25, 0.3793], ["Si", "2e", 0.6856, 0.25, 0.7939]], "relaxed_in": "r²SCAN", "starting_structure": "a calculated one from the Alexandria database"}, "values": {"sites": {"Pt1": {"Vzz_1e21_V_per_m2": -10.1, "asymmetry": 0.8, "Vzz_axis": "at 65° to its shortest bond (to Si)"}, "Pt2": {"Vzz_1e21_V_per_m2": 7.88, "asymmetry": 0.74, "Vzz_axis": "along a"}, "Pt3": {"Vzz_1e21_V_per_m2": -9.08, "asymmetry": 0.18, "Vzz_axis": "at 74° to its shortest bond (to Si)"}, "Si": {"Vzz_1e21_V_per_m2": 2.89, "asymmetry": 0.71}}}, "ground_state": {"method": "r²SCAN", "program": "dft", "energy_above_hull_meV_per_atom": 121, "magnetic_order": "none"}, "notes_on_the_results": {"notes": ["By Löwdin's projections in the DFT code, Pt1's d orbitals hold 9.05 electrons, and dxy + dx²−y² − (dxz + dyz)/2 − dz² is +0.01, with z along the axis of Vzz; Pt2's d orbitals hold 9.04 electrons, and dxy + dx²−y² − (dxz + dyz)/2 − dz² is −0.03, with z along the axis of Vzz; Pt3's d orbitals hold 9.03 electrons, and dxy + dx²−y² − (dxz + dyz)/2 − dz² is −0.02, with z along the axis of Vzz. These counts move charge from anions to cations, so they compare only between sites with like neighbours, and to about 0.03 electron. A positive imbalance makes Vzz more positive, but uneven p orbitals, which aren't counted, often outweigh it.", "The gradient at Pt1, Pt2 and Pt3 is what is left of large parts that cancel.", "At Si, a coarser mesh of k-points may change the gradient by up to a quarter, or by 0.04 × 10²¹ V/m² where it is small.", "We haven't compared a gradient at Pt1, Pt2 and Pt3 with measurement, so the known error doesn't cover it.", "The remaining notes are on the crystal's structure and ground state.", "Another structure of this formula, one from the Materials Project in space group Pnma, lies 50 meV per atom below the crystal."]}, "run_times": {"this_property": ["r²SCAN single point with electric field gradients (8 atoms, 3,328 k-points): 58 s on 16 vCPUs (Intel Xeon).", "r²SCAN single point with electric field gradients on a coarser k-mesh as a check (8 atoms, 1,540 k-points): 61 s on 4 vCPUs (Intel Xeon).", "r²SCAN single point (8 atoms, 720 k-points): 9 s on 16 vCPUs (AMD EPYC).", "Together these used 22 vCPU-minutes."]}}